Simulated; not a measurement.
{"formula": "Mn2Pd3Ag", "space_group": "P4/mmm", "property": "plasma frequency and Fermi velocity", "method": {"name": "r²SCAN", "program": "The DFT code and BoltzTraP2 26.3.1", "known_error": "In our tests on 28 metals, its plasma frequencies missed the measured ones by 13% in the median and were mostly too high, most of all in the magnets Fe and FeSn, at 1.7 and 2.6 times the measured."}, "notes": ["BoltzTraP2 interpolated the bands from 288 irreducible k-points. The sums over the Fermi surface are at 300 K, without spin–orbit coupling. The plasma frequency is Drude's, unscreened. All electrons are taken to have one mean free path λ, which isn't calculated. Correlations that make electrons heavier are left out.", "These are the figures of the magnetic order that is given, and can change much with that order.", "The remaining notes are on the crystal's structure and ground state.", "r²SCAN can give a metal moments that are too large, or that the real one lacks, and can choose the wrong order.", "r²SCAN's large moments on Mn made several metals' volumes over 5% too large in our tests."], "values": {"plasma_frequency_eV": 4.26, "rms_fermi_velocity_1e5_m_per_s": 6.58, "resistivity_times_mean_free_path_1e-16_ohm_m2": 18.9, "lowest_plasma_frequency_eV": 3.06, "highest_plasma_frequency_eV": 4.75, "resistivity_times_mean_free_path_along_best_axis_1e-16_ohm_m2": 15.2, "resistivity_times_mean_free_path_along_worst_axis_1e-16_ohm_m2": 36.9}, "structure": {"cell": {"a": 2.865, "c": 11.105}, "sites": [["Mn", "2g", 0, 0, 0.1634], ["Pd", "1c", 0.5, 0.5, 0], ["Pd", "2h", 0.5, 0.5, 0.3179], ["Ag", "1b", 0, 0, 0.5]], "relaxed_in": "r²SCAN", "starting_structure": "a calculated one from the Alexandria database"}, "ground_state": {"method": "r²SCAN", "program": "dft", "energy_above_hull_meV_per_atom": 5, "magnetic_order": "antiferromagnetic"}, "notes_on_the_results": {"notes": ["The plasma frequency is 4.75 eV in the ab plane and 3.06 along c, with a root mean square of 4.26. On their own k-mesh, these sums have 0.24 states per eV and atom at the Fermi level.", "The resistivity times λ is 15.2 × 10⁻¹⁶ Ω m² in the ab plane and 36.9 along c, with a harmonic mean of 18.9."]}, "run_times": {"this_property": ["r²SCAN single point with band energies, 5 runs (12 atoms, 486 k-points, spin-polarised): from 24 s (bands at 288 k-points) to 52 s (bands at 50 k-points) on 16 vCPUs, summing to 2.7 min.", "BoltzTraP2, band interpolation and Boltzmann transport, 3 runs (12 atoms): from 6 s (10 bands, 50 irreducible k-points) to 11 s (12 bands, 288 irreducible k-points) on 4 vCPUs (AMD EPYC), summing to 25 s.", "Together these used 45 vCPU-minutes."]}}